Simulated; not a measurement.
{"formula": "SrBi", "space_group": "P4/mmm", "property": "orbital make-up of the electronic states", "method": {"name": "r²SCAN+rVV10, with Löwdin's projections of the states", "program": "our DFT code", "known_error": "In our tests on 61 crystals, our DFT code and VASP agreed within 0.05 eV on a centre and 1 point on a share nine times in ten, but another choice of orbitals often changes a share by 10 to 60% of itself, and typically moves a centre by 0.1 eV, or by 0.3 for an early metal's d and 0.7 for a metal's p."}, "notes": ["Our DFT code projects the states on free atoms' orbitals, made orthogonal by Löwdin's method, and our own script averages over energy, so counts and shares are approximate.", "A shell's centre is the mean energy of the middle 80% of its filled states, over all its element's atoms, and its marks are the means around their 10% and 90% points. Its count includes its share of the bonds, so a formally empty shell has one too.", "Energies are from the Fermi level, and states are counted down to −17 eV. A shell may have gaps between its marks, so its centre is a mean and needn't be a level. Weight in a distant band can pull a mark far out, and the centre too.", "Densities of states are of both spins, and are converged to about 5%, except beside narrow peaks and in dips. Those at the Fermi level are averaged over about 0.1 eV, so beside a steep edge they take in its tail.", "The rest of the states lies in shells that aren't named, such as most elements' outer s, or in no orbital, as between the atoms. Most metals' empty p shells aren't projected on, so their neighbours' counts and shares take in part of that weight.", "The empty d shell of Sr is projected on for the shares, and not for the counts.", "The d shell of Sr is wide enough to take in part of the neighbours' states, so its weight at the Fermi level can be too high.", "These states are calculated without spin–orbit coupling, which would split Bi 6p."], "caution": "The crystal's structure or ground state is in some doubt; see the notes after the results.", "structure": {"cell": {"a": 4.345, "c": 3.608}, "sites": [["Sr", "1a", 0, 0, 0], ["Bi", "1d", 0.5, 0.5, 0.5]], "relaxed_in": "r²SCAN+rVV10", "starting_structure": "a calculated one from the Alexandria database"}, "values": {"filled_shells": {"Bi 6s": {"electrons_per_atom": 1.9, "centre_eV": -10.36, "lower_mark_eV": -10.9, "upper_mark_eV": -8.6}, "Bi 6p": {"electrons_per_atom": 4.3, "centre_eV": -1.8, "lower_mark_eV": -3.1, "upper_mark_eV": -0.4}}, "states_at_the_fermi_level_per_eV_per_atom": 0.5, "mean_states_per_eV_per_atom_in_ranges_from_the_fermi_level": {"−1.5 to 0 eV": 0.65, "−0.3 to 0 eV": 0.65, "0 to 0.3 eV": 0.36, "0 to 1.5 eV": 0.28}, "shares_at_the_fermi_level_percent": {"Bi 6p": 71, "Sr 4d": 24, "Bi 6s": 2, "the rest": 3}, "states_at_the_fermi_level_per_eV_per_atom_of_its_element": {"Sr 4d": 0.24, "Bi 6s": 0.019, "Bi 6p": 0.71}}, "ground_state": {"method": "r²SCAN+rVV10", "program": "our DFT code", "energy_above_hull_meV_per_atom": 82, "magnetic_order": "none"}, "notes_on_the_results": {"notes": ["Within 1.5 eV of the Fermi level the density of states, per eV and atom and averaged over about 0.1 eV, is highest (0.72) at −0.70 eV. Within 1.5 eV of the Fermi level it is lowest (0.21) at +0.60 eV.", "The remaining notes are on the crystal's structure and ground state.", "Another structure of this formula, one built by analogy with a form of SrAs, in space group P-62m, lies 75 meV per atom below the crystal.", "Spin–orbit coupling takes the ground state's density of states at the Fermi level from 0.50 to 0.66 per eV per atom. So large a change may come from a sharp peak, and is then unreliable."]}, "run_times": {"this_property": ["Our DFT code, r²SCAN+rVV10 single point with density of states, 2 runs (2 atoms, 640 k-points, 4,050-point k-mesh for the density of states): 18 to 29 s each on 4 vCPUs (Intel Xeon).", "Of these, the runs added for the analysis of the shells (methods run: r²SCAN+rVV10) used 72 vCPU-seconds.", "Of these, the runs added for the analysis of the Fermi level (methods run: r²SCAN+rVV10) used 1.9 vCPU-minutes.", "A calculation may also rest on runs that weren't added for it."]}}